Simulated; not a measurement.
{"formula": "K2PaTe3O12", "space_group": "R-3m", "property": "plasma frequency and Fermi velocity", "method": {"name": "r²SCAN", "program": "The DFT code and BoltzTraP2 26.3.1", "known_error": "In our tests on 28 metals, its plasma frequencies missed the measured ones by 13% in the median and were mostly too high, most of all in the magnets Fe and FeSn, at 1.7 and 2.6 times the measured."}, "notes": ["BoltzTraP2 interpolated the bands from 198 irreducible k-points. The sums over the Fermi surface are at 300 K, without spin–orbit coupling. The plasma frequency is Drude's, unscreened. All electrons are taken to have one mean free path λ, which isn't calculated. Correlations that make electrons heavier are left out.", "In reality an actinide's 5f bands are much changed by spin–orbit coupling and by correlation, which are left out, so these figures are only a rough guide wherever those bands reach the Fermi level.", "The remaining notes are on the crystal's structure and ground state.", "Few compounds of Pa have been made, so a missing competing phase is likelier than usual."], "caution": "The crystal's structure or ground state is in some doubt; see the notes after the results.", "structure": {"cell": {"a": 7.345, "c": 19.068}, "sites": [["K", "6c", 0, 0, 0.3969], ["Pa", "3a", 0, 0, 0], ["Te", "9d", 0.5, 0, 0.5], ["O", "18h", 0.1316, 0.8684, 0.1831], ["O", "18h", 0.1373, 0.8627, 0.9329]], "relaxed_in": "r²SCAN", "starting_structure": "a calculated one from the Alexandria database"}, "values": {"plasma_frequency_eV": 1.99, "rms_fermi_velocity_1e5_m_per_s": 5.4, "resistivity_times_mean_free_path_1e-16_ohm_m2": 66.9, "lowest_plasma_frequency_eV": 0.33, "highest_plasma_frequency_eV": 2.43, "resistivity_times_mean_free_path_along_best_axis_1e-16_ohm_m2": 45.0, "resistivity_times_mean_free_path_along_worst_axis_1e-16_ohm_m2": null}, "ground_state": {"method": "r²SCAN", "program": "dft", "energy_above_hull_meV_per_atom": 41, "magnetic_order": "none"}, "notes_on_the_results": {"notes": ["The plasma frequency is 2.43 eV in the ab plane and 0.33 along c, with a root mean square of 1.99. On their own k-mesh, these sums have 0.086 states per eV and atom at the Fermi level.", "The resistivity times λ is 45.0 × 10⁻¹⁶ Ω m² in the ab plane and 2500 along c, with a harmonic mean of 66.9. A product of over 999 isn't given as a value, since it is only rough, and the k-mesh's noise can make it far too low.", "The remaining notes are on the crystal's structure and ground state.", "The crystal lies 41 meV per atom above another structure of this formula, one built by analogy with a form of K₂ThTe₃O₁₂, in space group P2_1/m.", "The ground state's Fermi level lies about 0.7 eV above a gap of about 1.9 eV, with 1 electron between them for every 18 atoms.", "By the formula's charges, its Te has a partly filled s shell, so in the real crystal those ions may split into two valences and open a gap. In our tests BaBiO₃, SrBiO₃ and BiO₂ were metals with one Bi site, but had gaps in lower forms with two."]}, "run_times": {"this_property": ["r²SCAN single point with band energies, 5 runs (18 atoms, 162 k-points): from 6 s (bands at 40 k-points) to 27 s (bands at 320 k-points) on 16 vCPUs, summing to 87 s.", "BoltzTraP2, band interpolation and Boltzmann transport, 3 runs (18 atoms, 1 band): from 2 s (40 irreducible k-points) to 2 s (198 irreducible k-points) on 4 vCPUs (Intel Xeon), summing to 6 s.", "Together these used 24 vCPU-minutes."]}}